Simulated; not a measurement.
{"step": "Al(CH3)ClF* → Al(CH3)F* + Cl*", "face": "D0₂₃-ZrAl₃(110)", "about": "Part of a network of reactions for the thermal atomic layer deposition of ZrAl3 on itself. The slab was cut from the crystal at rev-vdW-DF2's lattice (a = 4.007, c = 17.296 Å), and is 8.6 Å thick, with its lowest 57% of atoms held and Al outermost. In rev-vdW-DF2 it had the lowest surface energy of 26 endings of 5 low-index faces that aren't polar, each in its smallest cell, at chemical potentials midway between those of the film's equilibria with its two neighbouring solids. In rev-vdW-DF2's tests of this slab with Cl, CO and an adatom, a finer k-mesh than the energies' moved an energy of adsorption by up to 0.03 eV (1.9%), a wider cell (where the site was the same) by 0.01 eV (0.7%), and more held layers by 0.05 eV (3.6%), where the percentages are of those energies' mean size. The film is taken to be this form of the crystal, though it may grow in another, or be amorphous.", "method": "Plane-wave PAW DFT in our DFT code. rev-vdW-DF2 made the structures and vibrations, from starts that learned potentials proposed, and r²SCAN+rVV10, optB88-vdW and RPBE are single points on those structures. optB88-vdW is close kin to rev-vdW-DF2, so their agreement shows little, and RPBE has no dispersion, so it binds large fragments too weakly. A star marks what is adsorbed. Each fragment is alone in its cell on a clean face, where a film that grows is crowded and rough. Energies are electronic, with no zero-point energy unless they say so. The slab is Al66Zr18, with its lowest 48 atoms held, in a cell of 1.47 nm² by 25 Å, with a dipole correction. Its k-mesh is 2×2 shifted for structures and 3×3 shifted for energies, which are extrapolated from a Gaussian smearing of 0.2 eV. Each energy had a search for lower electronic states. rev-vdW-DF2's also tested for a magnet, and the other methods have spin only where it found one. Wavenumbers are with the slab held still, so by the reduced mass the stretch of a bond to one of its atoms is too low, by up to about half where that atom is much the lighter. Reactants and products are each at their lowest found, and apart, from runs that aren't among those timed here. Free molecules and solids were relaxed in rev-vdW-DF2 too, in cells and meshes of their own, and each method has one cutoff for them and the slab. Atoms count as bonded within 1.22 times the sum of their covalent radii plus 0.1 Å, and hollows of different stacking aren't told apart.", "search": "The learned potential PET-MAD began 18 scans and 40 guesses with the bonds half made, and refined the lowest, which it also tried at 24 other places. Another learned potential climbed from 32 copies of the lowest tops. DFT tried 2 of the lowest paths, and a lower one may exist. Moves between sites and conformers are taken to be faster than the step. One calculator jumped between all these structures, which is the likely cause of any warning on its trajectory's energy.", "known_errors": ["Against 15 barriers of small molecules on Ru, Rh, Ir and NiAl, derived from measurements (three are those of functionals that match molecular beams, one of them RPBE), the mean absolute error was 0.41 eV (46% of the mean size) in rev-vdW-DF2, 0.50 (55%) in r²SCAN+rVV10, 0.35 (39%) in optB88-vdW and 0.16 (18%) in RPBE. On average rev-vdW-DF2 put the 7 from the gas 0.56 eV (77%) too low, the 5 splittings on the surface 0.29 eV (31%) too low and the 3 recombinations 0.28 eV (22%) too high. In rev-vdW-DF2, 29 differences between them of over 0.2 eV (0.87 on average) were 58% off, and 86% had the right sign. So rev-vdW-DF2 missed our pass mark (0.2 eV and 25%, with differences under 50% off and 85% right in sign). RPBE met it. Trends between faces are barely tested. No measured case had a halogen, a precursor or a large ligand, or was on Mo or a silicide.", "In all 26 whole reactions that were checked against tabulated enthalpies (of metal halides, carbonyls and RuO₄), all four methods put the way from the gaseous precursor to the film too far uphill, by a mean 1.6 to 1.9 eV a molecule (47% to 57% of the mean size). Their spread doesn't show this error, and how it's shared among the steps is unknown.", "A random 162 steps were searched again on PET-MAD alone, about three times as hard and from another seed. In rev-vdW-DF2 its top was over 0.1 eV lower (about 14% of a typical barrier) in 24, and that much higher in 11. Only 10 of the lower ones were converged saddles that lead to the products, and those were at most 0.5 eV lower.", "As a test of the program alone, VASP made r²SCAN+rVV10 single points on the same structures for 1099 steps of smaller fragments without spin. Its barriers differed from our DFT code's by a mean 0.004 eV (0.6% of their mean size), and by at most 0.03."], "outcome": "The top is a saddle that was converged on DFT's forces, with a negative curvature along its mode. DFT relaxations from its two sides gave the structures before and after it. Those could stop at 0.05 eV/Å, so either may be a shelf and no true minimum.", "top_above_the_reactants_eV": {"rev-vdW-DF2": 0.14, "r²SCAN+rVV10": 0.18, "optB88-vdW": 0.15, "RPBE": 0.13, "range": "0.05 eV, 33% of their mean size (0.04 eV without RPBE)"}, "top_above_the_free_molecule_eV": {"rev-vdW-DF2": -1.85, "r²SCAN+rVV10": -2.0, "optB88-vdW": -1.84, "RPBE": -1.14, "range": "0.86 eV, 50% of their mean size (0.16 eV without RPBE)", "signs": "agree"}, "reaction_energy_eV": {"rev-vdW-DF2": 0.03, "r²SCAN+rVV10": 0.07, "optB88-vdW": 0.07, "RPBE": -0.03, "range": "0.10 eV, of values near zero (0.04 eV without RPBE)", "signs": "too near zero to tell"}, "rates": {"about": "By transition-state theory, at kT/h over the highest in free energy of the top and the two sides, with no tunnelling, diffusion or count of equivalent paths. Where two fragments meet, a constant is per site, and is to be multiplied by both coverages. The adsorbate's atoms vibrate harmonically on a rigid slab, with imaginary modes and those under 50 cm⁻¹ raised to that, which understates the entropy of what is loosely bound.", "°C": [200, 300, 400], "forward": {"rev-vdW-DF2_zero_point_change_to_the_top_eV": -0.01, "rev-vdW-DF2_prefactor_over_the_top_at_300_°C_per_s": "5.5e+12", "log10_rate_constant_per_s": {"rev-vdW-DF2": [11.4, 11.6, 11.8], "r²SCAN+rVV10": [10.9, 11.2, 11.5], "optB88-vdW": [11.2, 11.5, 11.7], "RPBE": [11.5, 11.7, 11.9], "range": [0.6, 0.5, 0.4], "range_without_RPBE": [0.5, 0.4, 0.3]}}, "backward": {"rev-vdW-DF2_zero_point_change_to_the_top_eV": 0.0, "rev-vdW-DF2_prefactor_over_the_top_at_300_°C_per_s": "3.2e+12", "log10_rate_constant_per_s": {"rev-vdW-DF2": [11.4, 11.6, 11.8], "r²SCAN+rVV10": [11.3, 11.6, 11.7], "optB88-vdW": [11.7, 11.8, 11.9], "RPBE": [10.9, 11.2, 11.4], "range": [0.8, 0.6, 0.5], "range_without_RPBE": [0.4, 0.2, 0.2]}}, "from_the_gas": {"about": "Of an ideal gas that is trapped at every collision, and then either leaves or takes this step, on 15 sites a nm².", "collisions_per_site_and_s_at_10_Pa": [8200.0, 7500.0, 6900.0], "log10_chance_per_collision": {"rev-vdW-DF2": [0.0, 0.0, 0.0], "r²SCAN+rVV10": [0.0, 0.0, 0.0], "optB88-vdW": [0.0, 0.0, 0.0], "RPBE": [0.0, 0.0, 0.0], "range": [0.0, 0.0, 0.0], "range_without_RPBE": [0.0, 0.0, 0.0]}}}, "in_rev-vdW-DF2": {"apart": {"Al(CH3)ClF*": "Al to 4 Al and 1 Zr; Cl to 1 Al; F to 1 Al", "Al(CH3)F*": "Al to 4 Al and 1 Zr; F to 1 Al", "Cl*": "Cl to 2 Al"}, "along_the_path": {"before": {"eV_against_the_top_on_the_structures_mesh": -0.12, "parting_Al1–Cl6_Å": 2.4, "bonded": "Al to 4 Al and 1 Zr; Cl to 1 Al; F to 1 Al"}, "top": {"eV_against_the_top_on_the_structures_mesh": 0.0, "parting_Al1–Cl6_Å": 3.05, "bonded": "Al to 4 Al and 1 Zr; Cl to 1 Al; F to 1 Al"}, "after": {"eV_against_the_top_on_the_structures_mesh": -0.13, "parting_Al1–Cl6_Å": 3.73, "bonded": "Al to 3 Al and 1 Zr; Cl to 2 Al; F to 1 Al"}}, "at_the_top": {"bonds_to_the_slab_Å": {"Al1–Zr(s)": [2.83], "Al1–Al(s)": [2.85, 2.96, 2.99, 3.17], "Cl6–Al(s)": [2.26], "F7–Al(s)": [1.88]}, "own_bonds_Å": {"Al1–C2": 1.96, "C2–H3": 1.1, "C2–H4": 1.1, "C2–H5": 1.1, "Al1–F7": 1.86}, "bader_charge_e": -1.26, "bader_charges_e": {"Al1": 1.26, "C2": -0.73, "H3": -0.01, "H4": 0.01, "H5": 0.01, "Cl6": -0.83, "F7": -0.97}, "work_function_eV": {"clean": 4.21, "with_it": 4.46}, "d_band_centre_of_the_bonded_atoms_when_clean_eV": 1.24, "largest_move_of_a_slab_atom_Å": 0.17, "wavenumbers_cm-1": "73i 32i 64 79 96 114 145 176 201 255 338 438 622 628 660 1172 1392 1398 2931 3002 3012", "structure_Å": "Al1 0.00 0.00 1.33; C2 0.53 0.84 3.02; H3 1.18 1.71 2.84; H4 1.08 0.12 3.65; H5 -0.34 1.19 3.59; Cl6 -2.93 -0.05 2.15; F7 0.11 -1.84 1.61; Zr(s) -0.15 0.28 -1.48; Al(s) -0.66 2.79 -0.02; Al(s) -2.57 0.78 0.08; Al(s) 2.47 -0.25 -0.34; Al(s) 0.38 -2.40 -0.17"}}, "notes": ["No barrier was sought between the gas and its adsorbed state."], "run_times": ["a search for a fragment's poses with the learned potential PET-MAD (91 atoms): 421 s on 16 vCPUs (Intel Xeon).", "a search for a step's saddles with the learned potential PET-MAD (91 atoms): 827 s on 16 vCPUs (Intel Xeon).", "rev-vdW-DF2 search for a saddle and its ends in our DFT code, with the learned potential PET-MAD choosing the steps (91 atoms): 274 s on 16 vCPUs (AMD EPYC).", "rev-vdW-DF2 relaxation of a slab in our DFT code (84 atoms): 34 s on 16 vCPUs (Intel Xeon).", "rev-vdW-DF2 single point on a slab in our DFT code, with a search for lower electronic states, 3 runs (84 to 91 atoms): 63 to 369 s each on 16 vCPUs (AMD EPYC, Intel Xeon).", "r²SCAN+rVV10 single point on a slab in our DFT code, with a search for lower electronic states, 2 runs (84 to 91 atoms): 99 to 366 s each on 16 vCPUs (AMD EPYC, Intel Xeon).", "optB88-vdW single point on a slab in our DFT code, with a search for lower electronic states, 2 runs (84 to 91 atoms): 56 to 85 s each on 16 vCPUs (AMD EPYC, Intel Xeon).", "RPBE single point on a slab in our DFT code, with a search for lower electronic states, 2 runs (84 to 91 atoms): 31 to 93 s each on 16 vCPUs (AMD EPYC, Intel Xeon).", "searches for saddles and their ends with a learned potential, and not DFT (91 atoms): 18 s on one shared H100.", "rev-vdW-DF2 force constants of an adsorbate by finite differences in our DFT code, 2 runs (91 atoms): 264 to 575 s each on 16 vCPUs (AMD EPYC)."]}